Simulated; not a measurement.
{"formula": "C13H8CuN7S", "space_group": "P2_1/m", "property": "Bader charges", "method": {"name": "r²SCAN+rVV10, with Bader's analysis of the density", "program": "our DFT code", "known_error": "In our tests on over 100 crystals, our DFT code's and VASP's mean charges of an element differed by 0.01 e in the median, and by about 0.3 e at most, in perchlorates, where our DFT code's match a calculation with all the electrons."}, "notes": ["Sites are numbered by element in the order of the structure's list, and are given only where an element's atoms differ by 0.05 e or more.", "A Bader charge is not an oxidation state: in a salt it's usually smaller, and in an alloy it also counts how the atoms share the space.", "Our own script averages the atoms' charges, and gives any maximum of the density on a bond between two like atoms of a non-metal or metalloid to those atoms.", "The remaining notes are on the crystal's structure and ground state.", "r²SCAN+rVV10 puts Cu's and Ag's filled d levels too high, so such a compound's gap is typically 0.6 to 1.1 eV too narrow, and can close."], "values": {"mean_charges_e": {"Cu": 0.79, "C": 0.36, "N": -0.91, "H": 0.1, "S": 0.14}, "charges_of_unlike_sites_e": {"C1": 0.53, "C2": 1.04, "C3": 0.0, "C4": 0.52, "C5": 0.0, "C6": 0.52, "C7": -0.01, "N1": -1.42, "N2": -1.31, "N3": -0.58, "N4": -0.6}, "mean_basin_volumes_Å3": {"Cu": 13.1, "C": 9.4, "N": 14.7, "H": 5.8, "S": 27.7}}, "structure": {"cell": {"a": 5.85, "b": 17.302, "c": 6.442, "beta": 105.61}, "sites": [["Cu", "2e", 0.0247, 0.25, 0.4538], ["C", "2e", 0.5755, 0.25, 0.6147], ["C", "4f", 0.0094, 0.038, 0.6731], ["C", "4f", 0.0179, 0.0801, 0.8719], ["C", "4f", 0.1751, 0.6512, 0.906], ["C", "4f", 0.189, 0.6111, 0.094], ["C", "4f", 0.2269, 0.1298, 0.2184], ["C", "4f", 0.2293, 0.0887, 0.0347], ["N", "2e", 0.7376, 0.25, 0.5397], ["N", "4f", 0.029, 0.1622, 0.2479], ["N", "4f", 0.2008, 0.534, 0.4771], ["N", "4f", 0.2107, 0.0047, 0.6534], ["H", "4f", 0.3324, 0.6767, 0.8758], ["H", "4f", 0.3579, 0.6039, 0.2126], ["H", "4f", 0.3879, 0.1372, 0.348], ["H", "4f", 0.3928, 0.0631, 0.02], ["S", "2e", 0.3566, 0.25, 0.7287]], "relaxed_in": "r²SCAN+rVV10", "starting_structure": "a measured one from the Crystallography Open Database"}, "ground_state": {"method": "r²SCAN+rVV10", "program": "our DFT code", "energy_above_hull_meV_per_atom": 315, "magnetic_order": "none"}, "notes_on_the_results": {"notes": ["The remaining notes are on the crystal's structure and ground state.", "Its volume ends 7% smaller and its cell's b ends 7% shorter than in the measured structure from which it began. The calculation leaves out thermal and zero-point expansion."]}, "run_times": {"this_property": ["Our DFT code, r²SCAN+rVV10 single point with Bader charges (60 atoms, 80 k-points): 54 s on 16 vCPUs (AMD EPYC)."]}}